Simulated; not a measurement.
{"formula": "Nb3V4W2", "space_group": "P-3m1", "property": "plasma frequency and Fermi velocity", "method": {"name": "r²SCAN", "program": "The DFT code and BoltzTraP2 26.3.1", "known_error": "In our tests on 28 metals, its plasma frequencies missed the measured ones by 13% in the median and were mostly too high, most of all in the magnets Fe and FeSn, at 1.7 and 2.6 times the measured."}, "notes": ["The sums over the Fermi surface are at 300 K, without spin–orbit coupling. The plasma frequency is Drude's, unscreened. All electrons are taken to have one mean free path λ, which isn't calculated. Correlations that make electrons heavier are left out.", "These are the figures of the magnetic order that is given, and can change much with that order."], "caution": "Some of these results are doubtful; see the notes after them.", "structure": {"cell": {"a": 4.433, "c": 8.122}, "sites": [["Nb", "1a", 0, 0, 0], ["Nb", "2d", "1/3", "2/3", 0.4389], ["V", "2c", 0, 0, 0.3273], ["V", "2d", "1/3", "2/3", 0.1095], ["W", "2d", "1/3", "2/3", 0.7854]], "relaxed_in": "r²SCAN", "starting_structure": "a calculated one from the Alexandria database"}, "values": {"plasma_frequency_eV": 4.75, "rms_fermi_velocity_1e5_m_per_s": 3.36, "resistivity_times_mean_free_path_1e-16_ohm_m2": 8.22, "lowest_plasma_frequency_eV": 4.61, "highest_plasma_frequency_eV": 4.82, "resistivity_times_mean_free_path_along_best_axis_1e-16_ohm_m2": 7.7, "resistivity_times_mean_free_path_along_worst_axis_1e-16_ohm_m2": 9.51}, "ground_state": {"method": "r²SCAN", "program": "dft", "energy_above_hull_meV_per_atom": 96, "magnetic_order": "antiferromagnetic", "kind_of_order_is_decided_in_this_method": false}, "notes_on_the_results": {"notes": ["The plasma frequency is 4.82 eV in the ab plane and 4.61 along c, with a root mean square of 4.75. On their own k-mesh, these sums have 1.18 states per eV and atom at the Fermi level.", "The resistivity times λ is 7.70 × 10⁻¹⁶ Ω m² in the ab plane and 9.51 along c, with a harmonic mean of 8.22.", "These figures aren't quite converged: between the two densest k-meshes that were used, the lowest, the middle and the highest plasma frequency differ by 0.18, 0.23 and 0.19 eV, and their root mean square by 4%.", "A check of the slopes at some points suggests that the interpolation makes the plasma frequency about 5% too low.", "The remaining notes are on the crystal's structure and ground state.", "The magnetic order is undecided, since the lowest states are too close to rank with confidence. DFT often gives a metal weak moments that the real one lacks, so this one's may not be real."]}, "run_times": {"this_property": ["r²SCAN single point with band energies, 53 runs (18 atoms, 432 k-points, spin-polarised): from 72 s (bands at 372 k-points) to 5.5 min (bands at 395 k-points) on 16 vCPUs, summing to 2.0 h.", "BoltzTraP2, band interpolation and Boltzmann transport, 4 runs (18 atoms, 40 bands): from 5 s (80 irreducible k-points) to 22 s (1,463 irreducible k-points) on 4 vCPUs (AMD EPYC), summing to 46 s.", "BoltzTraP2, band interpolation and Boltzmann transport, 2 runs (18 atoms, 40 bands): 63 s (4,095 irreducible k-points) and 6.3 min (11,466 irreducible k-points) on 32 vCPUs (Intel Xeon).", "Together these used 37 vCPU-hours."]}}